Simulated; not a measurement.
{"formula": "TiOsP", "space_group": "P-62m", "property": "orbital make-up of the electronic states", "method": {"name": "r²SCAN, with Löwdin's projections of the states", "program": "our DFT code", "known_error": "In our tests on 61 crystals, our DFT code and VASP agreed within 0.05 eV on a centre and 1 point on a share nine times in ten, but another choice of orbitals often changes a share by 10 to 60% of itself, and typically moves a centre by 0.1 eV, or by 0.3 for an early metal's d and 0.7 for a metal's p."}, "notes": ["Our DFT code projects the states on free atoms' orbitals, made orthogonal by Löwdin's method, and our own script averages over energy, so counts and shares are approximate.", "A shell's centre is the mean energy of the middle 80% of its filled states, over all its element's atoms, and its marks are the means around their 10% and 90% points. Its count includes its share of the bonds, so a formally empty shell has one too.", "Energies are from the Fermi level, and states are counted down to −12 eV, or −17 for Ti 3d and P 3p. A shell may have gaps between its marks, so its centre is a mean and needn't be a level. Weight in a distant band can pull a mark far out, and the centre too.", "Densities of states are of both spins, and are converged to about 5%, except beside narrow peaks and in dips. Those at the Fermi level are averaged over about 0.1 eV, so beside a steep edge they take in its tail.", "The rest of the states lies in shells that aren't named, such as most elements' outer s, or in no orbital, as between the atoms. Most metals' empty p shells aren't projected on, so their neighbours' counts and shares take in part of that weight.", "These states are calculated without spin–orbit coupling, which would split Os 5d.", "The remaining notes are on the crystal's structure and ground state.", "A real form can lie above another if it is made at high pressure or temperature. DFT can also misrank two forms, as r²SCAN puts rutile above anatase, and hcp Co above bcc."], "caution": "The crystal's structure or ground state is in some doubt; see the notes after the results.", "values": {"filled_shells": {"Ti 3d": {"electrons_per_atom": 3.0, "centre_eV": -2.56, "lower_mark_eV": -6.7, "upper_mark_eV": -0.3}, "Os 5d": {"electrons_per_atom": 7.0, "centre_eV": -3.42, "lower_mark_eV": -6.6, "upper_mark_eV": -1.1}, "P 3p": {"electrons_per_atom": 3.6, "centre_eV": -5.67, "lower_mark_eV": -7.7, "upper_mark_eV": -2.3}}, "states_at_the_fermi_level_per_eV_per_atom": 0.8, "mean_states_per_eV_per_atom_in_ranges_from_the_fermi_level": {"−1.5 to 0 eV": 0.53, "−0.3 to 0 eV": 0.66, "0 to 0.3 eV": 0.52, "0 to 1.5 eV": 0.71}, "shares_at_the_fermi_level_percent": {"Ti 3d": 57, "Os 5d": 28, "P 3p": 7, "the rest": 8}, "states_at_the_fermi_level_per_eV_per_atom_of_its_element": {"Ti 3d": 1.37, "Os 5d": 0.68, "P 3p": 0.17}}, "structure": {"cell": {"a": 6.231, "c": 3.702}, "sites": [["Ti", "3f", 0.417, 0, 0], ["Os", "3g", 0.7473, 0, 0.5], ["P", "1a", 0, 0, 0], ["P", "2d", "1/3", "2/3", 0.5]], "relaxed_in": "r²SCAN", "starting_structure": "a calculated one from the Materials Project"}, "ground_state": {"method": "r²SCAN", "program": "our DFT code", "energy_above_hull_meV_per_atom": 19, "magnetic_order": "none"}, "notes_on_the_results": {"notes": ["Within 1.5 eV of the Fermi level the density of states, per eV and atom and averaged over about 0.1 eV, is highest (1.22) at +0.70 eV. Within 1.5 eV of the Fermi level it is lowest (0.24) at +0.35 eV.", "The remaining notes are on the crystal's structure and ground state.", "The crystal lies 19 meV per atom above another structure of this formula, one built by analogy with a form of TiFeP, in space group Pnma."]}, "run_times": {"this_property": ["Our DFT code, r²SCAN single point with density of states (9 atoms, 490 k-points, 2,592-point k-mesh for the density of states): 55 s on 4 vCPUs (AMD EPYC)."]}}